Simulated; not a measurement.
{"formula": "Sc9Ni5Ge8", "space_group": "Immm", "property": "plasma frequency and Fermi velocity", "method": {"name": "r²SCAN", "program": "The DFT code and BoltzTraP2 26.3.1", "known_error": "In our tests on 28 metals, its plasma frequencies missed the measured ones by 13% in the median and were mostly too high, most of all in the magnets Fe and FeSn, at 1.7 and 2.6 times the measured."}, "notes": ["BoltzTraP2 interpolated the bands from 290 irreducible k-points. The sums over the Fermi surface are at 300 K, without spin–orbit coupling. The plasma frequency is Drude's, unscreened. All electrons are taken to have one mean free path λ, which isn't calculated. Correlations that make electrons heavier are left out."], "values": {"plasma_frequency_eV": 2.34, "rms_fermi_velocity_1e5_m_per_s": 2.77, "resistivity_times_mean_free_path_1e-16_ohm_m2": 26.5, "lowest_plasma_frequency_eV": 1.41, "highest_plasma_frequency_eV": 3.3, "resistivity_times_mean_free_path_along_best_axis_1e-16_ohm_m2": 14.2, "resistivity_times_mean_free_path_along_worst_axis_1e-16_ohm_m2": 60.7}, "structure": {"cell": {"a": 3.926, "b": 8.983, "c": 21.049}, "sites": [["Sc", "2a", 0, 0, 0], ["Sc", "4j", 0.5, 0, 0.2253], ["Sc", "4j", 0.5, 0, 0.3884], ["Sc", "8l", 0, 0.2995, 0.4145], ["Ni", "2c", 0.5, 0.5, 0], ["Ni", "8l", 0, 0.2261, 0.1946], ["Ge", "4g", 0, 0.3223, 0], ["Ge", "4i", 0, 0, 0.1323], ["Ge", "8l", 0, 0.1402, 0.305]], "relaxed_in": "r²SCAN", "starting_structure": "a calculated one from the Materials Project"}, "ground_state": {"method": "r²SCAN", "program": "dft", "energy_above_hull_meV_per_atom": 61, "magnetic_order": "none"}, "notes_on_the_results": {"notes": ["The plasma frequency is 3.30 eV along a, 1.89 along b and 1.41 along c, with a root mean square of 2.34. On their own k-mesh, these sums have 0.46 states per eV and atom at the Fermi level.", "The resistivity times λ is 14.2 × 10⁻¹⁶ Ω m² along a, 37.7 along b and 60.7 along c, with a harmonic mean of 26.5."]}, "run_times": {"this_property": ["r²SCAN single point with band energies, 5 runs (22 atoms, 120 k-points): from 21 s (bands at 48 k-points) to 73 s (bands at 320 k-points) on 16 vCPUs (AMD EPYC), summing to 3.8 min.", "BoltzTraP2, band interpolation and Boltzmann transport, 3 runs (22 atoms, 11 bands): from 3 s (112 irreducible k-points) to 5 s (48 irreducible k-points) on 4 vCPUs (Intel Xeon), summing to 12 s.", "Together these used 61 vCPU-minutes."]}}